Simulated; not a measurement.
{"formula": "Ag9Au4Zn11", "space_group": "Cmmm", "property": "orbital make-up of the electronic states", "method": {"name": "r²SCAN, with Löwdin's projections of the states", "program": "our DFT code", "known_error": "In our tests on 61 crystals, our DFT code and VASP agreed within 0.05 eV on a centre and 1 point on a share nine times in ten, but another choice of orbitals often changes a share by 10 to 60% of itself, and typically moves a centre by 0.1 eV, or by 0.3 for an early metal's d and 0.7 for a metal's p."}, "notes": ["Our DFT code projects the states on free atoms' orbitals, made orthogonal by Löwdin's method, and our own script averages over energy, so counts and shares are approximate.", "A shell's centre is the mean energy of the middle 80% of its filled states, over all its element's atoms, and its marks are the means around their 10% and 90% points. Its count includes its share of the bonds, so a formally empty shell has one too.", "In our tests against measurement (in arXiv:1505.05245 and arXiv:2007.11150), r²SCAN put the d states of Zn and Cd 1.6 to 3.2 eV too high.", "Energies are from the Fermi level, and states are counted down to −12 eV, or −17 for Zn 3d. A shell may have gaps between its marks, so its centre is a mean and needn't be a level. Weight in a distant band can pull a mark far out, and the centre too.", "Densities of states are of both spins, and are converged to about 5%, except beside narrow peaks and in dips. Those at the Fermi level are averaged over about 0.1 eV, so beside a steep edge they take in its tail.", "These states are calculated without spin–orbit coupling, which would split Au 5d."], "caution": "Some of these results are doubtful; see the notes after them.", "structure": {"cell": {"a": 14.007, "b": 18.658, "c": 2.929}, "sites": [["Ag", "2a", 0, 0, 0], ["Ag", "8p", 0.1032, 0.2514, 0], ["Ag", "8p", 0.1342, 0.4202, 0], ["Au", "8p", 0.1483, 0.099, 0], ["Zn", "2c", 0.5, 0, 0.5], ["Zn", "4h", 0.2346, 0, 0.5], ["Zn", "4j", 0, 0.1444, 0.5], ["Zn", "4j", 0, 0.3486, 0.5], ["Zn", "8q", 0.2394, 0.3186, 0.5]], "relaxed_in": "r²SCAN", "starting_structure": "a calculated one from the Alexandria database"}, "values": {"filled_shells": {"Ag 4d": {"electrons_per_atom": 9.9, "centre_eV": -5.22, "lower_mark_eV": -6.6, "upper_mark_eV": -4.0}, "Au 5d": {"electrons_per_atom": 9.8, "centre_eV": -5.12, "lower_mark_eV": -7.1, "upper_mark_eV": -3.6}, "Zn 3d": {"electrons_per_atom": 10.0, "centre_eV": -7.8, "lower_mark_eV": -8.2, "upper_mark_eV": -6.9}}, "states_at_the_fermi_level_per_eV_per_atom": 0.24, "mean_states_per_eV_per_atom_in_ranges_from_the_fermi_level": {"−1.5 to 0 eV": 0.28, "−0.3 to 0 eV": 0.25, "0 to 0.3 eV": 0.23, "0 to 1.5 eV": 0.23}, "shares_at_the_fermi_level_percent": {"Ag 4d": 5, "Au 5d": 4, "Zn 3d": 1, "the rest": 90}, "states_at_the_fermi_level_per_eV_per_atom_of_its_element": {"Ag 4d": 0.034, "Au 5d": 0.055, "Zn 3d": 0.005}}, "ground_state": {"method": "r²SCAN", "program": "our DFT code", "energy_above_hull_meV_per_atom": 33, "magnetic_order": "none"}, "notes_on_the_results": {"notes": ["Within 1.5 eV of the Fermi level the density of states, per eV and atom and averaged over about 0.1 eV, is highest (0.30) at −0.95 eV. Within 1.5 eV of the Fermi level it is lowest (0.19) at +0.80 eV.", "The rest of the states lies in shells that aren't named, such as most elements' outer s, or in no orbital, as between the atoms. At the Fermi level it is so large that the named shells are a poor description. Most metals' empty p shells aren't projected on, so their neighbours' counts and shares take in part of that weight."]}, "run_times": {"this_property": ["Our DFT code, r²SCAN single point with density of states (24 atoms, 192 k-points, 792-point k-mesh for the density of states): 2.6 min on 16 vCPUs (Intel Xeon)."]}}